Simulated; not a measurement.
{"formula": "Sr3LaMn2W2O12", "space_group": "P1", "property": "barrier to an ion's migration", "of": {"ion": "O", "charge": -2, "mechanism": "vacancy", "path": "the easiest that leads in all three directions"}, "method": {"name": "r²SCAN+U (U = 1.7 eV on Mn and 3 eV on W) in a supercell, on paths from nudged elastic bands in the learned potential PET-OMat", "program": "The DFT code, with UPET 0.3.1 and ASE 3.30 for the paths", "known_error": "For doubly charged ions in magnets we have compared only two barriers with measurements, and r²SCAN+U was within the measured range for Co in CoO, and 0.4 eV above it for Ni in NiO, where half of that came from a saddle that ended in a higher electronic state."}, "notes": ["The barrier is the least energy, above the lowest form of one isolated vacancy, at which the hops that were found join into one network in three directions. The energy to make the vacancy, its binding to other defects, and zero-point motion are left out.", "The supercell has 80 atoms and repeats every 11.3 Å, with the crystal's lattice held. The vacancy is made by removing O²⁻, against a uniform background charge, so no polaron goes with it.", "The potential's own figures come from structures that the learned potential PET-OMat relaxed and DFT didn't. The potential was trained on PBE, and has no notion of charge.", "To the potential this lattice is squeezed, with a mean pressure of 5.7 GPa, which can shift its own values. PET-OMat learned the oxides and fluorides of Mn and W with a Hubbard U. PET-OMat takes no spins as input, and learned mostly from parallel ones.", "An element's sites are numbered in the order in which the structure lists them.", "The search follows a limited number of forms and hops, and can miss a lower path.", "Fixed settings of the search for hops, unless a run says otherwise: BFGS relaxes the defect's forms to 0.015 eV/Å or for 150 steps, whichever comes first. Each hop is first relaxed halfway along, in up to 5 of the roomiest ways past the atoms in between. Only hops that may bear on a barrier, and a few more, get a band, by one of those ways. Another way gets one only if its middle lies below that band's top, so a lower way can be missed. A band starts with 5 to 9 images between its ends, and has springs of 1 eV/Å² and the improved tangent. FIRE moves it to 0.3 eV/Å or for 25 steps, and then, with its top image climbing and looser limits for the others, to 0.04 eV/Å or for 80 steps. A band that passes a resting place is split there. A top image that hasn't settled is then moved on its own, by BFGS. A hop is given up if its ends relax to other places, if over 0.12 eV/Å is left on its top image, or if an atom jumps over 2.2 Å between images. In a larger cell BFGS relaxes each form and saddle to 0.01 eV/Å or for 110 steps, with a saddle kept from moving along its unstable mode, or along its band if none is found. It counts as lost there if its fastest atom's distance to one of its 4 nearest neighbours changes by over 0.3 Å. Any band still running 120 minutes into the search is stopped, and so is any relaxation at 180 minutes.", "Fixed settings of the denser bands in PET-OMat: up to 12 hops that still have no saddle, and may decide the easiest path or the barrier that was asked for, get such bands from two starts, and keep the lower. Those have 7 to 35 images between their ends, whatever number the run has set, and springs of 5 eV/Å². FIRE moves them whole for up to 250 steps, and only then do their top images climb, by BFGS. They are given up 220 minutes into the search, and in this potential the search's other two limits on time are 180 minutes longer than usual.", "Fixed settings of DFT's correction of a hop: it takes up to 10 quasi-Newton steps, which start from the potential's force constants and move no atom over 0.2 Å. They end once the next is predicted to change the energy by under 0.02 eV, or 0.06 after the last that is allowed, and that change is added. A saddle whose first forces reach 0.15 eV/Å (rms) is also tested by a step off it, if any step is left.", "The values leave out spin–orbit coupling.", "The remaining notes are on the crystal's structure and ground state.", "The gap in r²SCAN+U may be too narrow, but a U on Mo or W can also open a gap in a crystal that is really a metal.", "The magnetic orders were compared without spin–orbit coupling, which is strong on W, and can change which is lowest.", "r²SCAN+U can choose the wrong magnetic order, or give one to a crystal that really has none."], "caution": "Some of these results are doubtful; see the notes after them.", "structure": {"cell": {"a": 5.673, "b": 5.705, "c": 8.063, "alpha": 90.16, "beta": 89.86, "gamma": 90.68}, "sites": [["Sr", "1a", 0, 0, 0], ["Sr", "1a", 0.0194, 0.0764, 0.4974], ["Sr", "1a", 0.5084, 0.5668, 0.4946], ["La", "1a", 0.5083, 0.5009, 0.006], ["Mn", "1a", 0.0082, 0.5382, 0.7461], ["Mn", "1a", 0.5085, 0.0341, 0.2504], ["W", "1a", 0.0109, 0.5376, 0.2497], ["W", "1a", 0.5071, 0.0374, 0.7474], ["O", "1a", 0.0924, 0.5533, 0.0033], ["O", "1a", 0.2006, 0.8121, 0.2829], ["O", "1a", 0.2348, 0.8446, 0.7152], ["O", "1a", 0.2915, 0.3341, 0.2784], ["O", "1a", 0.3196, 0.3123, 0.7162], ["O", "1a", 0.4392, 0.0584, 0.9839], ["O", "1a", 0.5809, 0.0219, 0.5167], ["O", "1a", 0.6951, 0.7625, 0.7918], ["O", "1a", 0.7208, 0.7372, 0.2055], ["O", "1a", 0.7765, 0.2385, 0.7888], ["O", "1a", 0.8055, 0.2738, 0.204], ["O", "1a", 0.9426, 0.5202, 0.4909]], "relaxed_in": "r²SCAN+U (U = 1.7 eV on Mn and 3 eV on W)", "starting_structure": "a calculated one from the Materials Project"}, "values": {"barrier_in_all_three_directions_eV": 1.31, "hops_calculated_in_DFT": [{"between": "O2 and O9", "length_Å": 2.82, "saddle_above_the_lowest_form_eV": 0.42}, {"between": "O1 and O9", "length_Å": 2.87, "direction": "along [−2 1 1]", "saddle_above_the_lowest_form_eV": 0.79}, {"between": "O3 and O1", "length_Å": 2.97, "direction": "along [1 2 −2]", "saddle_above_the_lowest_form_eV": 1.03}, {"between": "O6 and O9", "length_Å": 3.03, "saddle_above_the_lowest_form_eV": 1.12}, {"between": "O2 and O9", "length_Å": 3.05, "saddle_above_the_lowest_form_eV": 1.12}, {"between": "O1 and O8", "length_Å": 3.08, "direction": "along [2 −1 1]", "saddle_above_the_lowest_form_eV": 1.18}, {"between": "O4 and O6", "length_Å": 2.97, "direction": "along [−1 2 2]", "saddle_above_the_lowest_form_eV": 1.19}, {"between": "O3 and O5", "length_Å": 3.08, "direction": "in the ab plane", "saddle_above_the_lowest_form_eV": 1.26}, {"between": "O10 and O8", "length_Å": 3.03, "saddle_above_the_lowest_form_eV": 1.26}, {"between": "O1 and O5", "length_Å": 2.99, "saddle_above_the_lowest_form_eV": 1.27}, {"between": "O1 and O10", "length_Å": 3.06, "saddle_above_the_lowest_form_eV": 1.29}, {"between": "O7 and O9", "length_Å": 3.09, "direction": "along [−1 2 2]", "saddle_above_the_lowest_form_eV": 1.31}, {"between": "O6 and O11", "length_Å": 2.99, "saddle_above_the_lowest_form_eV": 1.42}, {"between": "O2 and O4", "length_Å": 3.02, "saddle_above_the_lowest_form_eV": 1.42}, {"between": "O12 and O5", "length_Å": 3.06, "saddle_above_the_lowest_form_eV": 1.46}, {"between": "O4 and O11", "length_Å": 3.0, "saddle_above_the_lowest_form_eV": 1.6}, {"between": "O12 and O3", "length_Å": 3.06, "saddle_above_the_lowest_form_eV": 1.65}, {"between": "O12 and O10", "length_Å": 3.04, "direction": "along [1 2 −2]", "saddle_above_the_lowest_form_eV": 1.67}, {"between": "O1 and O6", "length_Å": 3.46, "saddle_above_the_lowest_form_eV": 1.75}, {"between": "O3 and O8", "length_Å": 3.15, "saddle_above_the_lowest_form_eV": 1.93}, {"between": "O8 and O9", "length_Å": 3.34, "saddle_above_the_lowest_form_eV": 2.0}, {"between": "O2 and O7", "length_Å": 3.1, "saddle_above_the_lowest_form_eV": 2.0}], "energy_above_the_lowest_form_eV": {"O12": 0.0, "O3": 0.03, "O1": 0.03, "O2": 0.07, "O7": 0.07, "O4": 0.1, "O6": 0.16, "O5": 0.18, "O10": 0.19, "O11": 0.23, "O8": 0.32, "O9": 0.34}, "neighbours_of_the_moving_ion": {"at_the_limiting_saddle": "1 Mn at 1.93 Å and 2 Sr at 2.36 Å", "nearest_other_atom_there": "W at 2.87 Å", "nearest_Mn_there_had_they_not_moved": "1.92 Å", "nearest_Mn_when_it_is_on_its_lattice_site": "1 at 2.12 Å"}, "by_the_learned_potential_alone": {"barrier_in_all_three_directions_without_size_correction_eV": 1.5, "energies_along_the_limiting_hop_without_size_correction_eV": [0.13, 0.31, 0.65, 0.95, 1.5, 0.45, 0.24], "limiting_hop_bows_by_Å": 0.5}}, "ground_state": {"method": "r²SCAN+U", "program": "dft", "energy_above_hull_meV_per_atom": 12, "magnetic_order": "antiferromagnetic"}, "notes_on_the_results": {"notes": ["Those differ slightly, which adds to the error of any difference between the runs, and can by itself fail a check.", "As the potential relaxes it in this supercell, without DFT, the vacancy is lowest at O2. It is as low at O5, 0.01 eV higher at O6, 0.02 eV higher at O3 and 0.05 eV higher at O10.", "The potential's figures are counted from its own lowest form, which it puts 0.23 eV below the one that is lowest in r²SCAN+U.", "The path passes a resting place that DFT didn't calculate, and that the potential, on a structure that it alone relaxed, puts within 0.18 eV of the lowest form. If DFT had it lower than that form, the barrier would be higher by the difference. The path also needs 6 other kinds of hop, with lower saddles, which this calculation left to the potential.", "The barrier isn't corrected for the strain between the defect and its periodic copies, which is often worth 0.1 eV. The potential's correction, from a cell of 320 atoms (16.1 Å), wasn't applied, since the potential misses r²SCAN+U's energy for a form or saddle here by over 0.2 eV. With the larger cell's energies, the potential's own barrier would go from 1.50 to 1.61 eV. No elastic band was run there, and its forms and saddles were only relaxed again, so one of them may have turned into another. By a sum over point charges, the charge's interaction with its copies makes the barrier too high by about 0.5 eV divided by the static permittivity, which wasn't calculated.", "The supercell's net moment is 2.0 μB with the vacancy at rest, and 2.0 at the saddle. Each was started from one pattern of spins, and other states of the spins or orbitals, which weren't searched, could shift the barrier.", "On the potential's vacancy and saddle, r²SCAN+U found forces of 0.77 eV/Å (rms). Relaxing them in r²SCAN+U moved atoms by up to 0.19 Å. That took 4 steps for the vacancy and 2 steps for the saddle.", "Of 80 candidate hops, the potential has a finished band for 63. With no correction for the cell's size, it has the limiting hop's top at 1.50 eV. The lowest hops that this calculation left to the potential are one from O3 to O5, of 2.71 Å in the ab plane, with its top at 0.24 eV; one from O6 to O10, of 2.67 Å, at 0.25 eV; one from O1 to O2, of 2.76 Å, at 0.31 eV. Those with no finished band include one from O5 to O8, of 3.86 Å, whose roughly relaxed middle lies at 1.74 eV.", "The easiest path, which crosses the crystal along a, takes 1.12 eV, by a calculation that rests partly on structures which only the potential relaxed.", "In the supercell the potential has 1.32 eV for the saddle that limits its own easiest path, and on the same structures, with no atom moved, a second potential, MACE-MPA-0, has 1.13 eV.", "The remaining notes are on the crystal's structure and ground state.", "The lowest calculated mixture of competing phases rests on the fitted energy of W, with which that metal's compounds are usually off by 0.1 eV for each of its atoms, and seldom by over 0.3. Alloys and other metal-rich compounds of W are left out in r²SCAN+U, and one of them might lower the mixture."]}, "run_times": {"this_property": ["The learned potential PET-OMat, relaxations and nudged elastic bands for a vacancy's hops, then single points of the smaller cell in MACE-MPA-0 (79 atoms, at least 63 paths, minima and saddles relaxed again with 319 atoms): 2.2 h on 16 vCPUs (AMD EPYC).", "The learned potential PET-OMat, finite-difference Hessian to precondition DFT's steps, 34 runs (79 atoms): 33 to 83 s each on 4 vCPUs, summing to 31 min.", "r²SCAN+U single point, 146 runs (79 atoms, 1 k-point, spin-polarised, charged cell): 43 s to 7.3 min each on 4 vCPUs, summing to 4.8 h.", "r²SCAN+U single point, 27 runs (79 atoms, 1 k-point, spin-polarised, charged cell): 3.1 to 17 min each on 4 vCPUs, summing to 5.1 h.", "r²SCAN+U single point, 2 runs (79 atoms, 1 k-point, spin-polarised, charged cell): 7.4 to 7.7 min each on 16 vCPUs (AMD EPYC).", "r²SCAN+U single point, with its SCF unconverged (79 atoms, 1 k-point, spin-polarised, charged cell): 18 min on 4 vCPUs (Intel Xeon).", "Together these used 82 vCPU-hours."]}}